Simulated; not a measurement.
{"formula": "CaMg2MnS4", "space_group": "I4/mmm", "property": "dielectric response", "method": {"name": "r²SCAN finite displacements for the vibrations and the Born charges, by forces and Berry phases, and HSE06 perturbation theory for the electronic permittivity, at 0 K, in its magnetic order and averaged over that order's domains", "program": "dft", "known_error": "In our tests of this method on magnetic insulators in which HSE06 gave a value, most of them with a U, the electronic permittivity was typically 5% from the measured one (12 crystals, whose mean errors reached 10%), and the static one typically 7% (15, many measured at room temperature, whose mean errors reached 21%)."}, "notes": ["The indices and the reflectance, at normal incidence, hold well below the gap and above the vibrations, and the polarisability is by Clausius and Mossotti's relation. A single permittivity is a mean over directions, and the single index and the reflectance follow from the mean electronic permittivity. The principal indices are listed lowest first, and the birefringence is their spread.", "Tensors have x along a and y in the plane of a and b, and a Born tensor is that of the atom at its site's listed position, with a row for each direction of the field. An element's sites are numbered in the structure's order.", "The listed frequencies are harmonic, at Γ and transverse, with each degenerate set given once. Stability away from Γ wasn't calculated.", "The remaining notes are on the crystal's structure and ground state.", "r²SCAN can choose the wrong magnetic order, or give one to a crystal that really has none."], "caution": "Some of these results are doubtful; see the notes after them.", "structure": {"cell": {"a": 5.374, "c": 10.542}, "sites": [["Ca", "2a", 0, 0, 0], ["Mg", "4d", 0, 0.5, 0.25], ["Mn", "2b", 0, 0, 0.5], ["S", "4c", 0, 0.5, 0], ["S", "4e", 0, 0, 0.2623]], "relaxed_in": "r²SCAN", "starting_structure": "a calculated one from the Alexandria database"}, "values": {"static_permittivity": 22.7, "electronic_permittivity": 5.32, "ionic_permittivity": 17.4, "refractive_index": 2.31, "principal_refractive_indices": [2.292, 2.314, 2.314], "birefringence": 0.022, "reflectance_below_the_gap": 0.156, "electronic_polarisability_Å3_per_formula_unit": 21.5, "static_permittivity_tensor": [[26.9, 0, 0], [0, 26.9, 0], [0, 0, 14.2]], "electronic_permittivity_tensor": [[5.36, 0, 0], [0, 5.36, 0], [0, 0, 5.25]], "born_charges_e": [{"site": "Ca", "mean": 2.35, "tensor": [[2.33, 0, 0], [0, 2.33, 0], [0, 0, 2.38]]}, {"site": "Mg", "mean": 2.38, "tensor": [[2.37, 0, 0], [0, 2.37, 0], [0, 0, 2.4]]}, {"site": "Mn", "mean": 2.55, "tensor": [[2.59, 0, 0], [0, 2.59, 0], [0, 0, 2.47]]}, {"site": "S1", "mean": -2.44, "tensor": [[-2.69, 0, 0], [0, -2.26, 0], [0, 0, -2.38]]}, {"site": "S2", "mean": -2.39, "tensor": [[-2.36, 0, 0], [0, -2.36, 0], [0, 0, -2.44]]}], "infrared_active_frequencies_cm-1": [86, 134, 156, 172, 201, 202, 222, 310, 351], "permittivity_that_each_adds": [4.31, 1.26, 8.13, 0.0, 0.13, 0.28, 2.62, 0.23, 0.41], "other_optical_frequencies_cm-1": [162, 211, 220, 225, 274], "highest_polar_longitudinal_frequency_cm-1": 393}, "ground_state": {"method": "r²SCAN", "program": "dft", "energy_above_hull_meV_per_atom": 61, "magnetic_order": "antiferromagnetic"}, "notes_on_the_results": {"notes": ["Those differ slightly, which adds to the error of any difference between the runs, and can by itself fail a check.", "Perturbation theory here doesn't take r²SCAN with spin, so the electronic permittivity is HSE06's, on the same structure. The field's k-mesh was a little too coarse. So HSE06's response is corrected by half of the change that PBEsol+U shows from that mesh to a converged one, since HSE06's electronic permittivity changed by about that share in our tests. Uncorrected, the mean electronic permittivity is 5.22.", "Of the 17.4 that the ions add to the mean permittivity, 8.13 comes from the vibration at 156 cm⁻¹ (kinetic energy 56% S, 33% Mg and 11% Ca), 4.31 from that at 86 cm⁻¹ (75% Mn and 16% S) and 2.62 from that at 222 cm⁻¹ (47% S and 45% Mg). The polar vibrations' mean frequency, weighted by what each adds and taken over inverse squares, is 128 cm⁻¹.", "The lowest optical vibration's kinetic energy is 75% Mn and 16% S, and the highest one's 65% S and 35% Ca.", "The structure's symmetry forbids piezoelectricity.", "For comparison, the crystal was relaxed again and calculated wholly in PBEsol, with a U of 3.9 eV on Mn. Its volume there is 1.3% smaller. Its gap on the k-mesh is then 2.16 eV. That gives a mean electronic permittivity of 6.04 and a static one of 19.9, with the lowest vibration at 93 cm⁻¹. That relaxation, and any run in PBEsol with phonons or Berry phases, count in this record's times, but not in its values.", "The remaining notes are on the crystal's structure and ground state.", "Without a U, the gap in r²SCAN of a compound with moments on an open d shell can be several times too narrow."]}, "run_times": {"this_property": ["r²SCAN finite-difference Γ-point phonons with their ground state (16 atoms, 60 k-points, spin-polarised): 2.3 min on 16 vCPUs (Intel Xeon).", "r²SCAN single point with Berry-phase polarisation, 12 runs (16 atoms, 100 k-points, spin-polarised): 8 to 48 s each on 16 vCPUs, summing to 5.0 min.", "HSE06 single point (16 atoms, 16 k-points, spin-polarised): 22 s on 16 vCPUs (Intel Xeon).", "HSE06 DFPT permittivity and Born charges with their ground state (16 atoms, 16 k-points, spin-polarised): 11 min on 32 vCPUs (Intel Xeon).", "PBEsol+U single point, 3 runs (16 atoms, spin-polarised): from 13 s (36 k-points) to 27 s (128 k-points) on 4 vCPUs (Intel Xeon), summing to 54 s.", "PBEsol+U single point with band energies, 8 runs (16 atoms, 128 k-points, spin-polarised): from 6 s (bands at 15 k-points) to 28 s (bands at 53 k-points) on 16 vCPUs, summing to 2.0 min.", "PBEsol+U DFPT permittivity and Born charges with their ground state (16 atoms, 16 k-points, spin-polarised): 41 s on 16 vCPUs (Intel Xeon).", "PBEsol+U DFPT permittivity and Born charges with their ground state (16 atoms, 60 k-points, further k-points of its own for the field's response, spin-polarised): 31 s on 16 vCPUs (Intel Xeon).", "PBEsol+U relaxation (16 atoms, 36 k-points, spin-polarised, 5 steps): 8 s on 16 vCPUs (Intel Xeon).", "PBEsol+U DFPT Γ-point phonons, permittivity and Born charges with their ground state (16 atoms, 60 k-points, further k-points of its own for the field's response, spin-polarised): 90 s on 16 vCPUs (Intel Xeon).", "Together these used 9.3 vCPU-hours."]}}